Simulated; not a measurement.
{"formula": "AgSbS2", "space_group": "C2/c", "property": "dielectric response", "method": {"name": "r²SCAN perturbation theory, at 0 K", "program": "dft"}, "notes": ["The indices and the reflectance, at normal incidence, hold well below the gap and above the vibrations, and the polarisability is by Clausius and Mossotti's relation. A single permittivity is a mean over directions, and the single index and the reflectance follow from the mean electronic permittivity. The principal indices are listed lowest first, and the birefringence is their spread.", "Tensors have x along a and y in the plane of a and b, and a Born tensor is that of the atom at its site's listed position, with a row for each direction of the field. An element's sites are numbered in the structure's order.", "The listed frequencies are harmonic, at Γ and transverse, with each degenerate set given once. Stability away from Γ wasn't calculated.", "The values leave out spin–orbit coupling.", "The remaining notes are on the crystal's structure and ground state.", "r²SCAN puts Cu's and Ag's filled d levels too high, so such a compound's gap is typically 0.6 to 1.1 eV too narrow, and can close."], "caution": "Some of these results are doubtful; see the notes after them.", "structure": {"cell": {"a": 12.796, "b": 4.627, "c": 13.274, "beta": 98.65}, "sites": [["Ag", "4a", 0, 0, 0], ["Ag", "4e", 0, 0.4918, 0.25], ["Sb", "8f", 0.2451, 0.0244, 0.8722], ["S", "8f", 0.1087, 0.3075, 0.4142], ["S", "8f", 0.1439, 0.1522, 0.699]], "relaxed_in": "r²SCAN", "starting_structure": "a measured one from the Crystallography Open Database"}, "values": {"static_permittivity": 14.8, "electronic_permittivity": 8.27, "ionic_permittivity": 6.48, "refractive_index": 2.88, "principal_refractive_indices": [2.756, 2.778, 3.084], "birefringence": 0.328, "reflectance_below_the_gap": 0.234, "electronic_polarisability_Å3_per_formula_unit": 16.4, "static_permittivity_tensor": [[11.1, 0, -0.4], [0, 12.5, 0], [-0.4, 0, 20.6]], "electronic_permittivity_tensor": [[7.6, 0, 0.04], [0, 7.72, 0], [0.04, 0, 9.51]], "born_charges_e": [{"site": "Ag1", "mean": 0.82, "tensor": [[0.82, -0.23, 0.18], [-0.31, 0.57, 0.03], [-0.02, 0.17, 1.08]]}, {"site": "Ag2", "mean": 1.11, "tensor": [[1.33, 0, 0.19], [0, 1.01, 0], [0.21, 0, 1.01]]}, {"site": "Sb", "mean": 3.1, "tensor": [[2.47, 0.03, -0.43], [-0.47, 3.13, -1.06], [-0.57, -0.76, 3.69]]}, {"site": "S1", "mean": -2.01, "tensor": [[-2.08, 0.59, 0.07], [0.42, -1.77, -0.26], [0.31, -0.74, -2.18]]}, {"site": "S2", "mean": -2.05, "tensor": [[-1.46, -0.2, 0.18], [0.12, -2.14, 1.1], [0.17, 0.81, -2.56]]}], "infrared_active_frequencies_cm-1": [32, 41, 44, 45, 49, 57, 69, 69, 96, 97, 105, 112, 174, 186, 193, 201, 257, 271, 278, 278, 296, 300, 321, 325], "permittivity_that_each_adds": [0.82, 0.03, 0.05, 0.43, 0.07, 0.61, 0.27, 0.0, 0.29, 0.06, 0.17, 0.06, 1.38, 0.0, 0.47, 0.15, 0.5, 0.2, 0.0, 0.65, 0.08, 0.07, 0.03, 0.1], "other_optical_frequencies_cm-1": [29, 31, 52, 60, 60, 69, 80, 104, 115, 172, 178, 190, 193, 255, 258, 268, 277, 281, 305, 312, 317], "highest_polar_longitudinal_frequency_cm-1": 336}, "measured": ["Measured: size of the birefringence 0.45 (miargyrite, at 589 nm)."], "ground_state": {"method": "r²SCAN", "program": "dft", "energy_above_hull_meV_per_atom": 0, "magnetic_order": "none"}, "notes_on_the_results": {"notes": ["The k-mesh may be coarse for the vibrations. It wasn't refined further, since a small error in their forces would change the static permittivity by under 4%.", "Of the 6.48 that the ions add to the mean permittivity, 1.38 comes from the vibration at 174 cm⁻¹ (kinetic energy 71% S and 20% Ag), 0.82 from that at 32 cm⁻¹ (82% Ag) and 0.65 from that at 278 cm⁻¹ (83% S and 15% Sb). The polar vibrations' mean frequency, weighted by what each adds and taken over inverse squares, is 67 cm⁻¹.", "The lowest optical vibration's kinetic energy is 55% Ag, 29% Sb and 15% S, and the highest one's 84% S.", "The structure's symmetry forbids piezoelectricity.", "The remaining notes are on the crystal's structure and ground state.", "Learned potentials relaxed some other structures of this formula and put them higher, and DFT didn't calculate them, so one may still be lower."], "on_the_method": {"known_error": "In our tests against measurements, in r²SCAN, electronic permittivities over 5, in transition metals' compounds, were typically 16% too high (12 crystals), and static ones under 20 in those compounds were 13% off (10, mostly measured at room temperature)."}}, "run_times": {"this_property": ["r²SCAN DFPT Γ-point phonons, permittivity and Born charges with their ground state (16 atoms, 40 k-points, further k-points of its own for the field's response): 3.3 min on 16 vCPUs (AMD EPYC)."]}}